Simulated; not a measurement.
{"formula": "Pd2Cu2As", "space_group": "C2/c", "property": "orbital make-up of the electronic states", "method": {"name": "r²SCAN, with Löwdin's projections of the states", "program": "our DFT code", "known_error": "In our tests on 61 crystals, our DFT code and VASP agreed within 0.05 eV on a centre and 1 point on a share nine times in ten, but another choice of orbitals often changes a share by 10 to 60% of itself, and typically moves a centre by 0.1 eV, or by 0.3 for an early metal's d and 0.7 for a metal's p."}, "notes": ["Our DFT code projects the states on free atoms' orbitals, made orthogonal by Löwdin's method, and our own script averages over energy, so counts and shares are approximate.", "A shell's centre is the mean energy of the middle 80% of its filled states, over all its element's atoms, and its marks are the means around their 10% and 90% points. Its count includes its share of the bonds, so a formally empty shell has one too.", "Energies are from the Fermi level, and states are counted down to −12 eV, or −17 for As 4s and As 4p. A shell may have gaps between its marks, so its centre is a mean and needn't be a level. Weight in a distant band can pull a mark far out, and the centre too.", "Densities of states are of both spins, and are converged to about 5%, except beside narrow peaks and in dips. Those at the Fermi level are averaged over about 0.1 eV, so beside a steep edge they take in its tail.", "The rest of the states lies in shells that aren't named, such as most elements' outer s, or in no orbital, as between the atoms. Most metals' empty p shells aren't projected on, so their neighbours' counts and shares take in part of that weight."], "values": {"filled_shells": {"Pd 4d": {"electrons_per_atom": 9.3, "centre_eV": -3.18, "lower_mark_eV": -5.2, "upper_mark_eV": -1.4}, "Cu 3d": {"electrons_per_atom": 9.7, "centre_eV": -2.9, "lower_mark_eV": -4.4, "upper_mark_eV": -1.7}, "As 4s": {"electrons_per_atom": 1.7, "centre_eV": -11.91, "lower_mark_eV": -13.1, "upper_mark_eV": -2.7}, "As 4p": {"electrons_per_atom": 3.6, "centre_eV": -5.04, "lower_mark_eV": -7.1, "upper_mark_eV": -0.9}}, "states_at_the_fermi_level_per_eV_per_atom": 0.34, "mean_states_per_eV_per_atom_in_ranges_from_the_fermi_level": {"−1.5 to 0 eV": 0.57, "−0.3 to 0 eV": 0.36, "0 to 0.3 eV": 0.32, "0 to 1.5 eV": 0.3}, "shares_at_the_fermi_level_percent": {"Pd 4d": 32, "As 4p": 28, "Cu 3d": 14, "As 4s": 3, "the rest": 22}, "states_at_the_fermi_level_per_eV_per_atom_of_its_element": {"Pd 4d": 0.27, "Cu 3d": 0.12, "As 4s": 0.059, "As 4p": 0.48}}, "structure": {"cell": {"a": 8.914, "b": 5.076, "c": 6.609, "beta": 111.87}, "sites": [["Pd", "8f", 0.1648, 0.1078, 0.1438], ["Cu", "8f", 0.1123, 0.3722, 0.4598], ["As", "4e", 0, 0.7664, 0.25]], "relaxed_in": "r²SCAN", "starting_structure": "a calculated one from the Alexandria database"}, "ground_state": {"method": "r²SCAN", "program": "our DFT code", "energy_above_hull_meV_per_atom": 50, "magnetic_order": "none"}, "notes_on_the_results": {"notes": ["Within 1.5 eV of the Fermi level the density of states, per eV and atom and averaged over about 0.1 eV, is highest (1.38) at the lower end of that range. Within 1.5 eV of the Fermi level it is lowest (0.23) at the upper end of that range."]}, "run_times": {"this_property": ["Our DFT code, r²SCAN single point with density of states (10 atoms, 486 k-points, 2,816-point k-mesh for the density of states): 45 s on 16 vCPUs (AMD EPYC)."]}}